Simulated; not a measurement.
{"formula": "Bi2SbAs3", "space_group": "Pmmn", "property": "Mössbauer parameters", "of": {"nucleus": "121Sb"}, "method": {"name": "r²SCAN+rVV10", "program": "dft", "known_error": "In our tests its isomer shifts missed 16 measured ones by 0.5 mm/s on average, and its quadrupole couplings missed 83 measured ones of various elements, three of them Sb's, by 10% in the median."}, "notes": ["The parameters are for atoms at rest. Velocities are for the γ ray of 37.13 keV. The coupling is eQVzz, for the ground level's tabulated quadrupole moment Q of −543 mb (Stone, IAEA, INDC(NDS)-0833, 2021).", "The isomer shift is against InSb, from the density at the nucleus by a straight line that is fitted to the measured shifts of 16 sites. In our tests that line put InSb itself at +0.47 mm/s, and not at zero. How well it ranks similar crystals hasn't been tested.", "Spin–orbit coupling is left out, which can move the gradients at and beside Bi and Sb. In our tests it moved some heavy elements' by next to nothing, and Bi's in Bi₂Se₃ by over half."], "values": {"sites": {"Sb": {"isomer_shift_mm_per_s": -4.08, "quadrupole_coupling_mm_per_s": 2.55, "Vzz_1e21_V_per_m2": -5.82, "asymmetry": 0.11, "Vzz_axis": "along c (towards a neighbouring As)"}}}, "structure": {"origin_choice": 2, "cell": {"a": 4.17, "b": 12.58, "c": 5.94}, "sites": [["Bi", "4e", 0.25, 0.5822, 0.2404], ["Sb", "2a", 0.25, 0.25, 0.2688], ["As", "2a", 0.25, 0.25, 0.7291], ["As", "4e", 0.25, 0.5904, 0.7579]], "relaxed_in": "r²SCAN+rVV10", "starting_structure": "a calculated one from the Alexandria database"}, "ground_state": {"method": "r²SCAN+rVV10", "program": "dft", "energy_above_hull_meV_per_atom": 61, "magnetic_order": "none"}, "notes_on_the_results": {"notes": ["By Löwdin's projections, Sb's valence shell holds 1.80 s and 2.80 p electrons, of which the p orbital along the axis of Vzz holds 0.95 electrons, and the two across it 0.92 each on average. These counts move charge from anions to cations, so they compare only between sites with like neighbours, and to about 0.03 electron. In our tests an imbalance of under 0.2 electron followed the gradient poorly. In a few test crystals an s electron was worth about −19 mm/s of shift, and a p electron +1."]}, "run_times": {"this_property": ["r²SCAN+rVV10 single point with electric field gradients, 2 runs (12 atoms): 14 s (288 k-points) and 23 s (648 k-points) on 16 vCPUs (AMD EPYC).", "r²SCAN+rVV10 single point (12 atoms, 288 k-points): 25 s on 16 vCPUs (AMD EPYC).", "Together these used 17 vCPU-minutes."]}}